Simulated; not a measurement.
{"subject": "SiGe with O on 1.56% of the Ge sites (3.7×10²⁰ cm⁻³)", "series": ["Dopants on 1.56% of the Ge sites of SiGe (3.7×10²⁰ cm⁻³)", "O on Ge in SiGe"], "host": {"name": "SiGe", "space_group": "F-43m", "conventional_vectors_ang": {"a": [5.547, 0.0, 0.0], "b": [0.0, 5.547, 0.0], "c": [0.0, 0.0, 5.547]}, "about": "Its lattice was relaxed beforehand in our DFT code, with r²SCAN. It's an ordered model of an alloy whose real crystals are usually disordered.", "conduction_edge_at": "0.83 of the way from Γ to X", "valence_edge_at": "Γ"}, "cell": {"about": "One neutral dopant in a periodic cell with the undoped lattice, so the dopants form an ordered array, all of them substitutional, with no pairs, clusters or compensating defects. It doesn't show whether so much can be dissolved, or how much of it would be active in a real sample. In particular, one neutral dopant can't form a negative DX centre by taking another's electron.", "formula": "Ge63Si64O", "nearest_dopants_apart_ang": 15.7, "vectors_ang": [[0.0, 11.094, 11.094], [11.094, 0.0, 11.094], [11.094, 11.094, 0.0]]}, "structure": {"method": "r²SCAN in VASP 6.6.1 (our patched build), on a k-mesh of 3×3×3, through Γ, with our own optimiser. PBEsol first relaxed 6 starts with no symmetry in a cell of 64 atoms: the dopant on its site, with its neighbours moved out or in, with a bond broken in either of two ways, and shaken. r²SCAN then relaxed the lowest few there, each with the symmetry that it nearly had, and the best once more with no symmetry and a bond stretched. The lowest, and up to three others that might be lower at this concentration, were then relaxed in this cell. A form with less symmetry is taken only if it's lower by about 0.03 eV. In r²SCAN, a dopant whose valence differs from the replaced atom's began with a moment, and unless one is given lost it, or was lower without it. A hybrid's own relaxation, which wasn't run, might trap a carrier that this leaves free.", "known_error": "The search can miss a lower form for a dopant with two or more spare electrons. ", "site": "Ge site, beside 4 Si", "point_group": "mm2", "keeps_the_site's_symmetry": false, "dopant's_move_ang": 1.16, "bonds_ang": ["Si 1.685", "Si 1.685", "Si 3.098", "Si 3.098"], "the_replaced_atom's_bonds_ang": ["Si 2.402", "Si 2.402", "Si 2.402", "Si 2.402"], "atoms_near_the_dopant_ang": ["O 0.000 0.000 0.000", "Si -1.157 0.402 -1.157", "Si 1.157 0.402 1.157", "Si 1.132 -2.652 -1.132", "Si -1.132 -2.652 1.132", "Ge 2.780 1.687 -0.032", "Ge 0.032 1.687 -2.780", "Ge -0.032 1.687 2.780", "Ge -2.780 1.687 0.032", "Si 1.418 3.091 -1.418", "Si -1.418 3.091 1.418", "Ge 2.595 -1.119 2.595", "Ge -2.595 -1.119 -2.595", "Ge -2.606 -1.220 2.606", "Ge 2.606 -1.220 -2.606"]}, "lattice_strain": {"method": "r²SCAN in VASP 6.6.1 (our patched build): the doped cell's stress, less the undoped cell's and corrected for the plane waves' cutoff and the forces left on its atoms, over the host's stiffness. This is the strain that would free the cell, to first order, averaged over the dopant's orientations. It includes the free carriers' own effect. The bands below are at the undoped lattice, and the gap's further change is the undoped host's under this strain, in r²SCAN.", "known_error": "Against measured lattices, for 17 dopants in Si, Ge, diamond, GaAs, GaSb and two oxides, the median error in the strain over the dopants' density was 0.25 Å³, or 9%, with every sign right, which passed our check. In those oxides, Nb's in SrTiO₃ was 1% too large, and Sn's in In₂O₃ 37% too small. It has no layered host.", "mean_linear_strain_percent": -0.18, "linear_strain_over_the_dopants'_density_ang3": -4.91, "gap's_further_change_eV": -0.008}, "bands": {"method": "Each method is a self-consistent run in VASP 6.6.1 (our patched build) on the structure above, with a Gaussian smearing of 0.08 eV and no spin–orbit coupling. Our own script unfolds its orbitals by projecting them on the host's Bloch states. A doped cell's band edge is where most of the weight of the host's edge state has gone, so the dopant's own states may lie in the gap beyond it. Where the dopant splits degenerate states, an edge or valley is the mean of those that fold onto one k-point of the cell. Changes are from the same cell with no dopant, and an edge's own shift is against the mean potential at the cores of the host's atoms beyond the dopant's neighbours. A share on an atom is that of the weight within all the atoms' spheres. Carriers count as free where over half of their orbital (or 35%, if that gives a whole number of them) lies on the host's few states nearest the edge, or nearly all on its nearest dozen, and the edge itself holds some. Two filled orbitals that share one such state evenly count as one. The plane waves reach 430 eV, with the PAW files Ge_GW, O_GW and Si_GW. The array folds host states near the conduction edge onto each other, and the dopant's self-consistent potential mixes them. The scattering potential is the root-mean-square matrix element between those that first become nearly level, about 0.04 eV from the edge and 0.57 Å⁻¹ apart, times the cell's volume. Where a second band is nearly level at the same wavevector, the mean includes the element with it too, which may be zero by symmetry. In the Born approximation the rate of scattering between them goes as its square. It isn't a mobility, and says nothing of scattering between other states. It's left out where the dopant mixes them strongly with further levels. Levels are from the doped cell's valence edge, and their ranges are over the k-points that were run. The dopant's own are the states with over a quarter of their weight on it, within the energies that were looked at.", "known_error": "Which of a dopant's carriers are bound, and its own levels, weren't checked against measurements, and one dopant in a cell can't be a mixture of charge states. Mo on 6.25% of In₂O₃'s In sites has no free electrons here in HSE06, though measured Mo-doped films have 2 to 5×10²⁰ cm⁻³. In our tests on F in ZnO and Al in Si, a cutoff of 620 eV with finer grids moved the meta-GGAs' change of gap, Fermi level and mass by at most 1%. For Al in 54 atoms of Si, a finer k-mesh moved HSE06's by 3%, 1% and under 1%. The array's shape matters. For 147 dopants in two shapes of cell, scaled to one concentration, r²SCAN's change of gap differed by a median of 0.012 eV (28% of it), and for one in ten by over 0.04 eV, or more than its own size. ", "r²SCAN, a meta-GGA": {"k_mesh": "3×3×3, through Γ", "spin": "It was run without spin.", "outcome": "It gives no free carriers.", "undoped_gap_eV": 0.773, "conduction_edge": {"shift_eV": -0.029, "weight_kept_percent": 85, "on_the_dopant_percent": 1.8, "split_between": [{"shift_eV": -0.029, "weight_percent": 85}, {"shift_eV": 0.103, "weight_percent": 7}]}, "valence_edge": {"shift_eV": -0.055, "weight_kept_percent": 86, "on_the_dopant_percent": 0.4, "split_between": [{"shift_eV": -0.09, "weight_percent": 55}, {"shift_eV": 0.008, "weight_percent": 31}, {"shift_eV": 0.624, "weight_percent": 8}]}, "gap_between_the_cell's_filled_and_empty_bands_at_the_k_points_run_eV": 0.209, "next_valleys": [{"band": "conduction", "at": "L", "from_the_edge_when_undoped_eV": 0.421, "change_eV": 0.023}], "conduction_band_at_the_level_that_one_electron_for_each_dopant_would_reach": {"slope_over_the_undoped_band's": 0.99, "at_each_pair_of_k_points": [0.99, 0.99], "with_only_the_seven_nearest_put_down_to_the_array": 0.98, "with_the_array's_own_slowing": 0.96, "weight_kept_percent": 88, "on_the_dopant_percent": 1.1, "mostly_in_its_shell": "p", "on_the_replaced_atom_when_undoped_percent": 0.8}, "scattering_potential_for_electrons_eV_ang3": 10.0, "impurity_bands_in_the_gap": [{"mean_eV": 0.47, "range_eV": [0.27, 0.7], "filled_percent": 0, "on_the_dopant_percent": 1, "on_its_neighbours_percent": 39, "can_hold_electrons": 2}], "energies_looked_at_eV": [-1.0, 2.6], "notes": ["The cell's own gap is narrower than that between these edges, since other states lie between them."]}, "TASK, a meta-GGA made for band gaps": {"k_mesh": "3×3×3, through Γ", "spin": "It was run without spin.", "outcome": "It gives no free carriers.", "undoped_gap_eV": 1.106, "conduction_edge": {"shift_eV": -0.04, "weight_kept_percent": 83, "on_the_dopant_percent": 1.8, "split_between": [{"shift_eV": -0.04, "weight_percent": 83}, {"shift_eV": 0.086, "weight_percent": 8}]}, "valence_edge": {"shift_eV": -0.056, "weight_kept_percent": 87, "on_the_dopant_percent": 0.4, "split_between": [{"shift_eV": -0.097, "weight_percent": 56}, {"shift_eV": 0.014, "weight_percent": 32}, {"shift_eV": 0.764, "weight_percent": 8}]}, "gap_between_the_cell's_filled_and_empty_bands_at_the_k_points_run_eV": 0.344, "next_valleys": [{"band": "conduction", "at": "L", "from_the_edge_when_undoped_eV": 0.541, "change_eV": 0.071}], "conduction_band_at_the_level_that_one_electron_for_each_dopant_would_reach": {"slope_over_the_undoped_band's": 0.98, "at_each_pair_of_k_points": [0.99, 0.97], "with_only_the_seven_nearest_put_down_to_the_array": 0.97, "with_the_array's_own_slowing": 0.95, "weight_kept_percent": 86, "on_the_dopant_percent": 1.1, "mostly_in_its_shell": "p", "on_the_replaced_atom_when_undoped_percent": 0.8}, "scattering_potential_for_electrons_eV_ang3": 15.0, "impurity_bands_in_the_gap": [{"mean_eV": 0.61, "range_eV": [0.41, 0.84], "filled_percent": 0, "on_the_dopant_percent": 1, "on_its_neighbours_percent": 42, "can_hold_electrons": 2}], "energies_looked_at_eV": [-1.1, 3.0], "notes": ["The cell's own gap is narrower than that between these edges, since other states lie between them."]}, "LAK, a meta-GGA made for gaps and bonding": {"k_mesh": "3×3×3, through Γ", "spin": "It was run without spin.", "outcome": "It gives no free carriers.", "undoped_gap_eV": 1.111, "conduction_edge": {"shift_eV": -0.045, "weight_kept_percent": 78, "on_the_dopant_percent": 2.1, "split_between": [{"shift_eV": -0.045, "weight_percent": 78}, {"shift_eV": 0.079, "weight_percent": 13}, {"shift_eV": 0.371, "weight_percent": 7}]}, "valence_edge": {"shift_eV": -0.045, "weight_kept_percent": 88, "on_the_dopant_percent": 0.4, "split_between": [{"shift_eV": -0.08, "weight_percent": 57}, {"shift_eV": 0.017, "weight_percent": 32}]}, "gap_between_the_cell's_filled_and_empty_bands_at_the_k_points_run_eV": 0.391, "next_valleys": [{"band": "conduction", "at": "L", "from_the_edge_when_undoped_eV": 0.451, "change_eV": 0.036}], "conduction_band_at_the_level_that_one_electron_for_each_dopant_would_reach": {"slope_over_the_undoped_band's": 1.06, "at_each_pair_of_k_points": [1.16, 0.98], "with_only_the_seven_nearest_put_down_to_the_array": 1.01, "with_the_array's_own_slowing": 0.92, "weight_kept_percent": 65, "on_the_dopant_percent": 1.7, "mostly_in_its_shell": "p", "on_the_replaced_atom_when_undoped_percent": 0.8}, "scattering_potential_for_electrons_eV_ang3": 8.0, "impurity_bands_in_the_gap": [{"mean_eV": 0.63, "range_eV": [0.45, 0.84], "filled_percent": 0, "on_the_dopant_percent": 2, "on_its_neighbours_percent": 43, "can_hold_electrons": 2}], "energies_looked_at_eV": [-1.0, 2.9], "notes": ["The cell's own gap is narrower than that between these edges, since other states lie between them."]}, "no_result": {"HSE06": "It wasn't run in this cell."}}, "run_times": ["PBEsol relaxation of a doped cell in VASP, 6 runs (64 atoms): 224 to 730 s each on 8 vCPUs (AMD EPYC, Intel Xeon).", "r²SCAN relaxation of a doped cell in VASP, 4 runs (64 to 128 atoms): 399 to 7,094 s each on 32 vCPUs (AMD EPYC, Intel Xeon).", "r²SCAN relaxation of a doped cell in VASP, 2 runs (64 atoms): 600 to 708 s each on 16 vCPUs (AMD EPYC, Intel Xeon).", "r²SCAN bands of the doped cell in VASP (128 atoms): 3,709 s on 32 vCPUs (AMD EPYC).", "r²SCAN bands of the undoped cell in VASP (128 atoms): 1,300 s on 32 vCPUs (AMD EPYC).", "TASK bands of the doped cell in VASP (128 atoms): 2,579 s on 32 vCPUs (AMD EPYC).", "TASK bands of the undoped cell in VASP (128 atoms): 1,089 s on 32 vCPUs (AMD EPYC).", "LAK bands of the doped cell in VASP (128 atoms): 2,006 s on 32 vCPUs (AMD EPYC).", "LAK bands of the undoped cell in VASP (128 atoms): 786 s on 32 vCPUs (Intel Xeon).", "r²SCAN stress of the doped cell in VASP (128 atoms): 5,156 s on 32 vCPUs (AMD EPYC).", "r²SCAN stress of the undoped cell in VASP (128 atoms): 1,525 s on 32 vCPUs (AMD EPYC)."]}